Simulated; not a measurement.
{"formula": "CaBe(PO4)F", "space_group": "P2_1/c", "property": "effective masses", "method": {"name": "r²SCAN without spin–orbit coupling or phonons, as the bare bands' conductivity masses, averaged over each edge's carriers at 300 K", "program": "The DFT code and BoltzTraP2 26.3.1", "known_error": "We have no test on bands as narrow as its holes', whose masses depend strongly on the functional, and whose real carriers often hop as small polarons, while in our tests the electrons' masses of 12 semiconductors were 8% off HSE06's."}, "notes": ["A carrier's mass is the harmonic mean over directions.", "The distance to the next band is the least at one k-point, among the states within 0.1 eV of the edge.", "Coordinates of k are in the reciprocal axes of the conventional cell.", "The remaining notes are on the crystal's structure and ground state.", "The gap in r²SCAN is typically 20 to 30% too narrow, by our tests."], "values": {"electron_mass_mₑ": 0.64, "electron_masses_by_direction_mₑ": {"at 31° from [101]": 0.59, "along b": 0.66, "at 7° from [10−1]": 0.68}, "electron_density_of_states_mass_mₑ": 0.63, "effective_density_of_conduction_states_at_300_K_per_cm3": 1.2e+19, "conduction_bottom_at": "Γ", "distance_to_the_next_conduction_band_eV": 0.51, "hole_mass_mₑ": 10, "hole_masses_by_direction_mₑ": {"along a": 6.8, "along b": 9.3, "normal to the ab plane": 24}, "hole_density_of_states_mass_mₑ": 10, "effective_density_of_valence_states_at_300_K_per_cm3": 8.2e+20, "valence_top_at": "zone-boundary point k = (0.5, 0, 0)", "distance_to_the_next_valence_band_eV": 0.0}, "structure": {"cell": {"a": 4.741, "b": 7.668, "c": 9.728, "beta": 91.18}, "sites": [["Ca", "4e", 0.0041, 0.1113, 0.1704], ["Be", "4e", 0.4552, 0.0864, 0.6618], ["P", "4e", 0.4757, 0.7293, 0.5813], ["O", "4e", 0.2464, 0.601, 0.5395], ["O", "4e", 0.3179, 0.1546, 0.8067], ["O", "4e", 0.3394, 0.6079, 0.1464], ["O", "4e", 0.348, 0.2178, 0.5434], ["F", "4e", 0.2158, 0.5937, 0.8255]], "relaxed_in": "r²SCAN", "starting_structure": "a calculated one from the Materials Project"}, "ground_state": {"method": "r²SCAN", "program": "dft", "energy_above_hull_meV_per_atom": 0, "magnetic_order": "none"}, "run_times": {"this_property": ["r²SCAN single point with band energies, 6 runs (32 atoms, 36 k-points): from 6 s (bands at 5 k-points) to 30 s (bands at 291 k-points) on 16 vCPUs (AMD EPYC), summing to 2.1 min.", "BoltzTraP2, band interpolation and Boltzmann transport (32 atoms, 10 bands, 562 irreducible k-points): 19 s on 4 vCPUs (AMD EPYC).", "Together these used 34 vCPU-minutes."]}}